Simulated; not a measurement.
{"formula": "GaV4S8", "space_group": "F-43m", "property": "the elastic constants, and the bulk, shear and Young's moduli, in a hybrid", "method": {"name": "small strains in a hybrid, starting from the crystal as relaxed in r²SCANh", "program": "dft", "run_in": "r²SCANh", "in_general": "The crystal is strained slightly along each independent direction, in the hybrid that relaxed it and its own magnetic order. Each cell's atoms are relaxed on a coarse k-mesh, and r²SCAN's change of stress on a fine one corrects for that, except in a magnetic or correlated insulator, or where a strain nearly closes r²SCAN's gap. The moduli are Hill's means at 0 K. The DFT code relaxes the crystal and each strained cell's atoms, and gives the stresses. Our own scripts combine them and fit the constants."}, "caution": "Some of these results are doubtful; see the notes after them.", "structure": {"cell": {"a": 9.827}, "sites": [["Ga", "4a", 0, 0, 0], ["V", "16e", 0.3892, 0.3892, 0.3892], ["S", "16e", 0.1345, 0.1345, 0.1345], ["S", "16e", 0.6246, 0.6246, 0.6246]], "relaxed_in": "r²SCANh", "starting_structure": "a measured one from the Crystallography Open Database"}, "values": {"bulk_modulus_in_GPa": null, "shear_modulus_in_GPa": null, "Young's_modulus_in_GPa": null}, "notes_on_the_results": {"notes": ["There are no reliable elastic constants in r²SCANh. A strained cell lies 5.7 meV per atom lower than it would if its stress were linear in the strain, so the stresses give no reliable elastic constants. That can happen where a strain lets an open shell's orbitals or spins settle into another state, or where the crystal is near an instability.", "A linear fit to the stresses all the same gives, in GPa, C₁₁ = 98.5, C₁₂ = 62.5, C₄₄ = 41.0 (atoms relaxed under strains of about 1%, averaged over magnetic domains). By those the crystal would be mechanically unstable. These numbers may be far off, and don't count as results."]}, "run_times": {"this_calculation": ["r²SCANh relaxation in a fixed cell for the elastic constants, 3 runs (26 atoms, 24 k-points, spin-polarised): from 3.9 min (3 steps) to 11 min (7 steps) on 16 vCPUs, summing to 21 min.", "r²SCANh relaxation in a fixed cell for the elastic constants, 4 runs (26 atoms, 24 k-points, spin-polarised): from 3.6 min (6 steps) to 8.8 min (7 steps) on 32 vCPUs, summing to 22 min.", "Together these used 17 vCPU-hours."]}}